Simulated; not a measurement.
{"formula": "CaSnO3", "space_group": "Pnma", "property": "relaxed structure and ground state", "method": {"name": "B3LYP", "program": "dft", "in_general": "The crystal is relaxed with density functional theory in a plane-wave PAW code, using B3LYP, a hybrid functional that was fitted to molecules, with a fifth of exact exchange, with spin. DFT starts from a learned potential's guess (PET-MAD or PET-OMat) where that lies near the starting structure, and from the starting structure too where the guess goes far. A few collinear magnetic orders are tried wherever a moment survives, and the relaxation keeps the starting symmetry unless such an order lowers it. All this is at 0 K, for perfectly ordered crystals, without zero-point energy, spin–orbit coupling, a Hubbard U or long-range dispersion forces. Here r²SCAN relaxes each crystal first and searches its magnetic orders. B3LYP then relaxes it again on a coarser k-mesh, and its energy is corrected to the usual mesh by the change that r²SCAN shows between the two. In HSE06, where we tested it, that leaves an error of about 2 meV per atom in an insulator, and up to 20 in a metal. Where both functionals give a crystal no moments and a gap of over 0.15 eV, and r²SCAN shows that the coarser mesh displaces its structure, that is corrected in the same way."}, "values": {"volume_Å3_per_atom": 12.65, "density_g_per_cm3": 5.43, "formation_energy_eV_per_atom": -2.367, "band_gap_eV": 4.22, "least_direct_gap_eV": 4.31, "magnetic_order": "none"}, "structure": {"cell": {"a": 5.723, "b": 7.96, "c": 5.555}, "sites": [["Ca", "4c", 0.052, 0.25, 0.4864], ["Sn", "4a", 0, 0, 0], ["O", "4c", 0.4597, 0.25, 0.6043], ["O", "8d", 0.2017, 0.5549, 0.6983]], "relaxed_in": "B3LYP", "starting_structure": "a measured one from the Crystallography Open Database", "before_relaxation": {"space_group": "Pnma", "cell": {"a": 5.681, "b": 7.906, "c": 5.532}, "sites": [["Ca", "4c", 0.0509, 0.25, 0.4869], ["Sn", "4a", 0, 0, 0], ["O", "4c", 0.4615, 0.25, 0.5994], ["O", "8d", 0.2019, 0.5514, 0.6992]]}}, "measured": ["Measured at an unlisted temperature: a = 5.681 Å, b = 7.906 Å and c = 5.532 Å (Vegas et al., Acta Crystallographica B, 1986; COD 9015404). The relaxed volume is 1.9% larger. In the measured cell, the relaxed fractional coordinates put every atom within 0.03 Å of its measured place."], "notes_on_the_results": {"notes": ["Relaxed CaSnO₃: space group Pnma, 20 atoms in the primitive cell, 12.65 Å³ per atom, 5.43 g/cm³", "Neighbours: Ca has 8 O at 2.33 to 2.83 Å [1 more O at 3.32 Å]. Sn has 6 O (4 at 2.08 and 2 at 2.09 Å) [SnO₆ octahedron]. O1 has 2 Sn at 2.09 Å (145° apart) and 2 Ca at 2.33 and 2.42 Å. O2 has 2 Sn at 2.08 Å (147° apart) and 3 Ca (1 at 2.36, 1 at 2.64 and 1 at 2.83 Å). The shortest Ca–Sn distance is 3.25 Å, Ca–Ca 3.88 Å and Sn–Sn 3.98 Å.", "Formation energy: −2.367 eV per atom, from fcc Ca (space group Fm-3m), grey Sn (space group Fd-3m) and O₂ molecules.", "Magnetism: no moments.", "r²SCAN had relaxed the crystal to 12.37 Å³ per atom.", "Band gap (B3LYP): 4.22 eV, indirect, from the zone-boundary point k = (0.5, 0, 0.5) to Γ. The least direct gap is 4.31 eV, at Γ. On this structure r²SCAN's gap is 3.02 eV, and its least direct gap is 3.13 eV. Here k is in the reciprocal axes of the conventional cell."]}, "run_times": {"this_calculation": ["r²SCAN single point, 4 runs (20 atoms): from 10 s (36 k-points, spin-polarised) to 52 s (150 k-points) on 4 vCPUs, summing to 90 s.", "r²SCAN relaxation (20 atoms, 36 k-points, 5 steps): 17 s on 4 vCPUs (Intel Xeon).", "B3LYP relaxation (20 atoms, 18 k-points, 5 steps): 27 s on 16 vCPUs (AMD EPYC).", "r²SCAN single point with band energies (20 atoms, 36 k-points, bands at 71 k-points): 16 s on 16 vCPUs (Intel Xeon).", "r²SCAN single point with band energies (20 atoms, 36 k-points, bands at 8 k-points): 12 s on 4 vCPUs (AMD EPYC).", "B3LYP single point with band energies (20 atoms, 24 k-points, bands at 3 k-points): 48 s on 16 vCPUs (Intel Xeon).", "Together these used 32 vCPU-minutes."]}}